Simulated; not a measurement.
{"what": "Modifying a surface, as before an etch: added H, on bare diamond(100), with symmetric dimers (2×1)", "coverage": "12 H atoms in the cell, which is 11.9 per nm², or 3/4 for each (1×1) cell of the unreconstructed face", "series": "The coverage changes, through 2, 4, 8, 12, 16, 20 and 24 in the cell.", "method": "Plane-wave PAW DFT in our DFT code, with a smooth cutoff centred on 570 eV, a Γ-centred 3×3 mesh, a dipole correction, and Gaussian smearing of 0.02 eV, extrapolated to zero. Slabs and gases were relaxed in r²SCAN+rVV10. RPBE, rev-vdW-DF2 and HSE06 are single points on the r²SCAN+rVV10 structures and lattice, and of those only rev-vdW-DF2 has dispersion. The cell keeps the untreated lattice, so a modified layer can be strained. Energies have no zero-point, thermal or spin–orbit terms, and none is a barrier. Each slab's energy had a search for lower electronic states, spin-polarised ones included (a lighter one in HSE06). Each gas is the lowest of a few shapes, in each functional's own lowest spin, which needn't be the measured ground state.", "starting_surface": "C₁₂₈H₁₆, over 101.2 Å². The slab was cut from the bulk crystal, with 8 atomic layers and a back of H-ended dimers. The lowest 3 layers and their H are held. In r²SCAN+rVV10 this slab is slightly lower with weak magnetic moments, which may be an artefact of the functional.", "search": "Basin hopping with short anneals, on the learned potentials PET-MAD-XS and PET-MAD-S (1.6), which have no spin, tried 14,700 structures, with the added atoms on the surface, in its bonds and beneath it. The lowest structures at a lower coverage (repeated at other sites) and with other added elements were also tried here, first on a learned potential. The surface's own atoms could move, but none was added or lost. A structure didn't count if a molecule had come off (but for a hydride that hydrogen bonds hold), if two like added atoms had bonded, if one lay among the held atoms, or if it stood over 6 Å above the starting top. DFT calculated 16 of them and relaxed 3, with PET-MAD-S choosing the optimiser's steps. The lowest in this cell needn't be the real surface's form, nor one that it can reach.", "known_errors": "This kind's check against measurements passed for structures, and missed for energies and levels. In r²SCAN+rVV10, 25 bond lengths of adatoms on metals, Si and Ge were off by a mean 1.3% (0.03 Å), and the commonest site was right in all 30 layers, though for I on Ni(100) the lowest structure was a rebuilt one, and not the measured overlayer. It overbound H, O, Cl and I on metals by a mean 12% of the bond to the free atom (0.41 eV in 14 cases, against a mark of 8%), and by 28% in the four with a halogen. On those 14, rev-vdW-DF2 erred by 12% and RPBE by 5%. They take the lowest calculated coverage, which can be below the measured one. In r²SCAN+rVV10, eight changes of a work function, ionisation energy or electron affinity were off by a mean 38% (0.51 eV, against a mark of 25%), and 11 of 12 measured signs were right. The largest error was 87% (2.6 eV), for O on diamond, where the search found a rebuilt layer that the real surface needn't have. No binding energy was checked on a semiconductor. Against nine measured enthalpies of reactions among main-group gases, the bare electronic energies were off by a mean 2% (0.16 eV) in r²SCAN+rVV10, 8% in RPBE, 5% in rev-vdW-DF2 and 2% in HSE06. Against four of tungsten's fluorides, which also lack spin–orbit coupling, r²SCAN+rVV10 overbound by a mean 7% (0.9 eV). Removal energies haven't been checked against measurements, and aren't etch rates. They can jump by several eV between coverages, with how well the hole heals. Of about 1,600 whose remaining atoms another calculation also reached, a fifth were over 10% lower with the rest in its lowest known form. RPBE's removal energies can be far below the others'. In one test each on Si, TiN and HfO₂, relaxing the slabs in RPBE at its own volume raised them by 1, 5 and 19% (up to 0.65 eV), which closed under a fifth of that difference. A second search, twice as hard and from another seed, ended over 0.05 eV a cell above or below the first in 3 of 78 plain overlayers, and in 33 of 76 rebuilt layers. Those 33 differed by a median 3% of the mean reaction energy (0.04 eV), and four by over 10%. On the same structures and one k-point, VASP differed from our DFT code by a mean 0.7% in both 173 reaction energies (0.01 eV) and 100 removal energies (0.03 eV).", "lowest_structure_in_r²SCAN+rVV10": "The added atoms lie on the surface, and break none of its back bonds.", "reaction_energies_eV (negative is downhill)": [{"reaction": "1/2 H₂(g) → H(surface)", "mean_from_the_starting_surface": {"r²SCAN+rVV10": -2.03, "RPBE": -1.81, "rev-vdW-DF2": -1.9, "HSE06": -2.07}, "methods_on_its_sign": "they agree", "mean_from_8_to_12_in_the_cell": {"r²SCAN+rVV10": -1.96, "RPBE": -1.73, "rev-vdW-DF2": -1.83, "HSE06": -1.98}}, {"reaction": "H(g) → H(surface)", "mean_from_the_starting_surface": {"r²SCAN+rVV10": -4.36, "RPBE": -4.1, "rev-vdW-DF2": -4.33, "HSE06": -4.33}, "methods_on_its_sign": "they agree"}], "taking_off_an_atom": {"about": "The energy to take one atom of the surface into the gas, alone or with ligands from within 5 Å. PET-MAD-S ranked up to 12 unlike atoms that have enough within that reach, mostly with only their own and the nearest others, and DFT relaxed what the easiest of those left behind. That had no further search, so each value is an upper bound on its reaction's energy in this cell. A lone atom was taken from a modified site. Bonds and moves are net changes, since a like atom can drop into the hole. Only these products were tried.", "from_this_surface": [{"leaves_as": "CH(g)", "its_unpaired_electrons_in_r²SCAN+rVV10": 1, "energy_eV": {"r²SCAN+rVV10": 10.52, "RPBE": 9.99, "rev-vdW-DF2": 10.73, "HSE06": 10.93}, "methods_on_the_sign": "they agree", "bonds_cut": {"C–C": 3}, "its_ligands": "It had 1 of its 1 ligand already.", "atoms_tried": 7, "largest_move_of_the_rest_Å": 0.36}, {"leaves_as": "CH₂(g)", "its_unpaired_electrons_in_r²SCAN+rVV10": 2, "energy_eV": {"r²SCAN+rVV10": 9.91, "RPBE": 9.36, "rev-vdW-DF2": 10.17, "HSE06": 10.28}, "methods_on_the_sign": "they agree", "bonds_cut": {"C–C": 3, "C–H": 2}, "its_ligands": "It had none of its 2 ligands, and took 2 from other atoms.", "atoms_tried": 7, "largest_move_of_the_rest_Å": 0.56}, {"leaves_as": "CH₄(g)", "its_unpaired_electrons_in_r²SCAN+rVV10": 0, "energy_eV": {"r²SCAN+rVV10": 8.87, "RPBE": 7.9, "rev-vdW-DF2": 8.75, "HSE06": 9.15}, "methods_on_the_sign": "they agree", "bonds_cut": {"C–C": 3, "C–H": 3}, "its_ligands": "It had 1 of its 4 ligands, and took 3 from other atoms.", "atoms_tried": 7, "largest_move_of_the_rest_Å": 0.45}], "from_the_starting_surface": [{"leaves_as": "C(g)", "its_unpaired_electrons_in_r²SCAN+rVV10": 2, "energy_eV": {"r²SCAN+rVV10": 9.87, "RPBE": 9.75, "rev-vdW-DF2": 10.45, "HSE06": 10.34}, "methods_on_the_sign": "they agree", "bonds_cut": {"C–C": 3}, "atoms_tried": 3, "largest_move_of_the_rest_Å": 0.55, "doubts": ["Some of these results are doubtful; see the notes after them."], "notes_on_the_results": {"doubts": ["In r²SCAN+rVV10 the program warned of: unconfirmed state.", "In RPBE the program warned of: unconfirmed state.", "In rev-vdW-DF2 the program warned of: unconfirmed state."]}}]}, "the_modified_layer": {"about": "All in r²SCAN+rVV10, as means over each group. For the surface's own atoms, two numbers are the values before and after the modification. Bonds are judged by distance. A back bond joins two of the starting surface's atoms, other than H and terminal groups, and counts as broken once it's 25% longer or another atom has gone into it. ICOHP (more negative for a stronger covalent bond, and not a bond energy) and the bond order ICOBI come from our DFT code's own, still provisional projection, and compare only between bonds of the same elements. Bader's charges are left out where their basins are in doubt. Löwdin's depend on the projection, and show only trends.", "added_atoms": [{"atoms": "12 H, bonded to 1 C", "height_over_those_Å": 1.0, "Bader_charge_e": -0.01, "Löwdin_charge_e": 0.17, "H–C": {"length_Å": 1.093, "ICOHP_eV": -8.39, "ICOBI": 0.92}}], "lowest_and_highest_added_atom_over_the_starting_top_Å": [1.08, 1.12], "mean_distance_to_the_nearest_like_added_atom_Å": {"H": 2.48}, "the_surface's_atoms": [{"atoms": "12 C, bonded to 1 H of the added atoms", "rise_Å": 0.1, "Bader_charge_e": [-0.04, 0.02], "change_of_Löwdin_charge_e": -0.15, "size_of_the_Hirshfeld_moment_μB": [0.26, 0], "back_bonds_an_atom": {"before": 3.0, "kept": 3.0}, "kept_back_bonds": {"to": "C", "length_Å": [1.469, 1.563], "ICOHP_eV": [-12.84, -10.12], "ICOBI": [1.185, 0.96]}}], "broken_back_bonds_in_the_cell": 0, "the_cell's_net_and_summed_absolute_moments_μB": {"before": [0.0, 4.2]}}, "levels_eV": {"about": "The edges are the highest filled and lowest empty levels on the mesh, from the vacuum over the top face. The whole slab's are often states of its untreated back. They are a thin slab's, which may be surface states, and aren't the bulk's ionisation energy or electron affinity.", "edges": {"r²SCAN+rVV10": {"before": {"whole_slab": [-5.97, -4.09]}, "after": {"whole_slab": [-4.71, -2.22]}}, "HSE06": {"before": {"whole_slab": [-6.35, -3.8]}, "after": {"whole_slab": [-5.11, -1.71]}}}, "rise_of_the_vacuum_level_over_the_held_atoms'_potential": {"r²SCAN+rVV10": -2.03, "RPBE": -2.04, "rev-vdW-DF2": -2.07, "HSE06": -2.1}}, "other_structures": {"others_that_r²SCAN+rVV10_relaxed_to_within_0.01_to_0.2_eV_a_cell": 1, "some_with_other_sites_or_bonds (which needn't be the next lowest)": [{"r²SCAN+rVV10_energy_above_this_one_eV_a_cell": 0.62, "added_atoms": "12 H bonded to 1 C. Broken bonds of the surface's own: 8. New ones: 8."}]}, "structure": {"about": "Relaxed in r²SCAN+rVV10, in Cartesian Å, and without its 64 deepest atoms.", "cell": [[10.062, 0.0, 0.0], [0.0, 10.062, 0.0], [0.0, 0.0, 27.0]], "added": ["H 10.05 3.76 10.15", "H 5.04 3.76 10.15", "H 5.02 8.79 10.15", "H 0.01 8.79 10.15", "H 7.55 3.77 10.13", "H 2.52 8.80 10.13", "H 5.02 6.32 10.12", "H 0.01 6.32 10.12", "H 10.05 1.29 10.12", "H 5.04 1.29 10.12", "H 2.52 6.31 10.11", "H 7.55 1.28 10.11"], "others": ["C 10.05 3.34 9.14", "C 5.04 3.34 9.14", "C 5.02 8.38 9.14", "C 0.01 8.38 9.14", "C 7.55 3.35 9.13", "C 2.52 8.38 9.13", "C 10.05 1.73 9.12", "C 0.01 6.76 9.12", "C 5.04 1.73 9.12", "C 5.02 6.76 9.12", "C 7.55 1.72 9.11", "C 2.52 6.76 9.11", "C 2.52 3.23 9.00", "C 7.55 8.26 9.00", "C 2.52 1.84 8.98", "C 7.55 6.88 8.98", "C 1.24 3.71 8.33", "C 3.79 3.71 8.33", "C 6.27 8.74 8.33", "C 8.82 8.74 8.33", "C 6.29 3.71 8.32", "C 8.80 3.71 8.32", "C 3.77 8.74 8.32", "C 1.26 8.74 8.32", "C 8.82 6.40 8.31", "C 3.79 1.37 8.31", "C 6.27 6.40 8.31", "C 1.24 1.37 8.31", "C 6.29 1.38 8.30", "C 1.26 6.41 8.30", "C 3.77 6.41 8.30", "C 8.80 1.38 8.30", "C 6.29 5.04 7.51", "C 8.80 5.04 7.51", "C 1.26 5.04 7.51", "C 3.77 5.04 7.51", "C 6.29 0.01 7.51", "C 3.77 0.01 7.51", "C 8.80 0.01 7.51", "C 1.26 0.01 7.51", "C 6.29 2.56 7.31", "C 8.80 2.56 7.31", "C 3.77 7.59 7.31", "C 1.26 7.59 7.31", "C 3.80 2.56 7.29", "C 6.26 7.59 7.29", "C 8.83 7.59 7.29", "C 1.23 2.56 7.29", "C 7.55 5.05 6.58", "C 2.52 5.04 6.58", "C 2.52 0.01 6.58", "C 7.55 0.01 6.58", "C 5.03 5.04 6.58", "C 0.00 5.04 6.58", "C 5.03 0.01 6.58", "C 0.00 0.01 6.58", "C 7.55 2.56 6.46", "C 2.52 7.59 6.46", "C 2.52 2.56 6.46", "C 7.55 7.59 6.46", "C 5.04 2.56 6.45", "C 10.05 2.56 6.45", "C 5.02 7.59 6.45", "C 0.01 7.59 6.45", "C 2.52 6.29 5.68", "C 7.55 1.26 5.68", "C 7.55 6.29 5.68", "C 2.52 1.26 5.68", "C 5.03 6.29 5.68", "C 0.00 6.29 5.68", "C 5.03 1.26 5.68", "C 10.06 1.26 5.68", "C 7.55 3.82 5.57", "C 2.52 8.85 5.57", "C 2.52 3.82 5.57", "C 7.55 8.85 5.57", "C 5.03 3.82 5.56", "C 10.06 3.82 5.56", "C 5.03 8.85 5.56", "C 0.00 8.85 5.56"]}, "run_times": ["r²SCAN+rVV10 relaxation of the starting surface in our DFT code, with other functionals' single points (144 atoms): 2,129 s on 16 vCPUs (AMD EPYC).", "r²SCAN+rVV10 relaxations of a gas in our DFT code, with other functionals' single points, 6 runs (1 to 5 atoms): 29 to 1,543 s each on 8 vCPUs (AMD EPYC).", "relaxations with the treatment undone, on the learned potential PET-MAD-S (1.6): 64 s on 16 vCPUs (Intel Xeon).", "r²SCAN+rVV10 relaxations of the surfaces that products leave behind, in our DFT code, with other functionals' single points, 2 runs (143 to 154 atoms): 2,890 to 11,553 s each on 16 vCPUs (AMD EPYC).", "HSE06 single points in our DFT code, from r²SCAN+rVV10's states, 2 runs (143 to 151 atoms): 88 to 146 s each on one H200.", "basin hopping on the learned potentials PET-MAD-XS and PET-MAD-S (1.6), 2 runs (156 atoms): 5,393 to 7,064 s each on 16 vCPUs (AMD EPYC, Intel Xeon).", "r²SCAN+rVV10 relaxations of a coverage's candidates in our DFT code, with other functionals' single points (156 atoms): 5,393 s on 16 vCPUs (AMD EPYC).", "relaxations with a learned potential, and not DFT, 3 runs (156 atoms): 1 s each on one shared H100.", "a look for atoms to remove, on the learned potential PET-MAD-S (1.6): 71 s on 16 vCPUs (AMD EPYC)."]}